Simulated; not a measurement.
{"formula": "Zn2TiON2", "space_group": "Cmc2_1", "property": "Pockels effect", "method": {"name": "r²SCAN perturbation theory for χ⁽²⁾, the Raman tensors, the Born charges and the vibrations at Γ, in a clamped cell at 0 K and at low optical frequency", "program": "The DFT code, with our own scripts for combining those by Veithen, Gonze and Ghosez's formula", "known_error": "In our tests on ten bulk crystals with gaps over 1.5 eV in r²SCAN, a main entry was typically 16% from the measured one and 0.6 to 1.3 times it, but three or four times off against films of AlN and GaN, and other entries were rougher."}, "notes": ["r is in Voigt's notation, with x, y and z along a, b and c. Symmetry gives the entries that aren't listed, and all change sign in the inverted crystal.", "Each largest value is over all polarisations of the light and directions of the field. The field's sense, which isn't given, is the one that makes r positive, and its parts' signs follow that.", "A field E changes the refractive index n by −n³rE/2.", "r²SCAN can make the gap of an oxide of Zn far too narrow and the electrons' response too large, as in our tests it made ZnO's d₃₃ three times what Zu et al. (arXiv:2304.14532) measured.", "The remaining notes are on the crystal's structure and ground state.", "The gap in r²SCAN is typically 20 to 30% too narrow, by our tests."], "values": {"largest_r_pm_per_V": 4.35, "largest_n3r_pm_per_V": 54.1, "largest_n3r_over_the_permittivity_along_the_field_pm_per_V": 4.82, "of_the_largest_r": {"light_polarised": "along c", "field": "along c", "electrons_part_pm_per_V": 2.68, "ions_part_pm_per_V": 1.66, "clamped_permittivity_along_the_field": 11.2, "vibrations_that_give_most": [{"frequency_cm-1": 556, "part_pm_per_V": 1.03, "kinetic_energy": "76% on O and 23% on Ti"}, {"frequency_cm-1": 801, "part_pm_per_V": 0.45, "kinetic_energy": "88% on N and 11% on Ti"}, {"frequency_cm-1": 470, "part_pm_per_V": 0.32, "kinetic_energy": "57% on N, 24% on O and 11% on Ti"}]}, "r_pm_per_V": {"r33": -4.35, "r51": 1.8, "r13": 1.38, "r42": 1.12, "r23": 0.58}, "electrons_parts_pm_per_V": {"r33": -2.68, "r51": 1.13, "r13": 0.9, "r42": 0.3, "r23": 0.3}, "ions_parts_pm_per_V": {"r33": -1.66, "r51": 0.67, "r13": 0.48, "r42": 0.82, "r23": 0.28}, "refractive_indices_for_light_polarised": {"along a": 2.599, "along b": 2.339, "along c": 2.318}}, "structure": {"cell": {"a": 9.656, "b": 5.635, "c": 5.343}, "sites": [["Zn", "8b", 0.1786, 0.1464, 0], ["Ti", "4a", 0, 0.3331, 0.4812], ["O", "4a", 0, 0.3497, 0.8424], ["N", "8b", 0.1566, 0.1797, 0.3675]], "relaxed_in": "r²SCAN", "starting_structure": "a calculated one, made by putting other elements into a structure from the Materials Project or the Crystallography Open Database and relaxing it with the learned potential PET-OMat"}, "ground_state": {"method": "r²SCAN", "program": "dft", "energy_above_hull_meV_per_atom": 18, "magnetic_order": "none"}, "notes_on_the_results": {"notes": ["The electrons' response keeps r²SCAN's own gap, which is about 2.3 eV on its k-mesh, though a mesh can miss the band edges. The cell is clamped, as above its acoustic resonances, so the part that a piezoelectric strain adds is left out.", "The product n³r is largest for about the same light and field as r.", "The ratio of n³r to the clamped permittivity along the field is largest for about the same light and field as r."]}, "run_times": {"this_property": ["r²SCAN DFPT Raman tensors and χ⁽²⁾ with their ground state (12 atoms, 80 k-points, further k-points of its own for the field's response): 31 s on 16 vCPUs (AMD EPYC).", "r²SCAN DFPT Γ-point phonons, permittivity and Born charges with their ground state (12 atoms, 5×5×5 k-mesh, further k-points of its own for the field's response): 55 s on 16 vCPUs (Intel Xeon).", "Together these used 23 vCPU-minutes."]}}